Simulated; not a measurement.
{"formula": "La2GaTe", "space_group": "P4/mmm", "property": "plasma frequency and Fermi velocity", "method": {"name": "r²SCAN+rVV10", "program": "The DFT code and BoltzTraP2 26.3.1", "known_error": "In our tests on 28 metals, its plasma frequencies missed the measured ones by 13% in the median and were mostly too high, most of all in the magnets Fe and FeSn, at 1.7 and 2.6 times the measured."}, "notes": ["BoltzTraP2 interpolated the bands from 366 irreducible k-points. The sums over the Fermi surface are at 300 K, without spin–orbit coupling. The plasma frequency is Drude's, unscreened. All electrons are taken to have one mean free path λ, which isn't calculated. Correlations that make electrons heavier are left out."], "values": {"plasma_frequency_eV": 3.17, "rms_fermi_velocity_1e5_m_per_s": 4.09, "resistivity_times_mean_free_path_1e-16_ohm_m2": 21.0, "lowest_plasma_frequency_eV": 2.93, "highest_plasma_frequency_eV": 3.61, "resistivity_times_mean_free_path_along_best_axis_1e-16_ohm_m2": 17.7, "resistivity_times_mean_free_path_along_worst_axis_1e-16_ohm_m2": 23.2}, "structure": {"cell": {"a": 4.513, "c": 6.37}, "sites": [["La", "1a", 0, 0, 0], ["La", "1d", 0.5, 0.5, 0.5], ["Ga", "1b", 0, 0, 0.5], ["Te", "1c", 0.5, 0.5, 0]], "relaxed_in": "r²SCAN+rVV10", "starting_structure": "a calculated one from the Open Quantum Materials Database"}, "ground_state": {"method": "r²SCAN+rVV10", "program": "dft", "energy_above_hull_meV_per_atom": 114, "magnetic_order": "none"}, "notes_on_the_results": {"notes": ["The plasma frequency is 2.93 eV in the ab plane and 3.61 along c, with a root mean square of 3.17. On their own k-mesh, these sums have 0.74 states per eV and atom at the Fermi level.", "The resistivity times λ is 23.2 × 10⁻¹⁶ Ω m² in the ab plane and 17.7 along c, with a harmonic mean of 21.0.", "The remaining notes are on the crystal's structure and ground state.", "Another structure of this formula, one from Alexandria in space group Cmcm, lies 78 meV per atom below the crystal."]}, "run_times": {"this_property": ["r²SCAN+rVV10 single point with band energies, 2 runs (4 atoms, 360 k-points): 13 s (bands at 63 k-points) and 14 s (bands at 168 k-points) on 4 vCPUs (Intel Xeon).", "r²SCAN+rVV10 single point with band energies, 3 runs (4 atoms, 360 k-points): from 7 s to 8 s (both of those: bands at 320 k-points) on 16 vCPUs (Intel Xeon), summing to 22 s.", "BoltzTraP2, band interpolation and Boltzmann transport, 3 runs (4 atoms, 4 bands): from 2 s (63 irreducible k-points) to 4 s (366 irreducible k-points) on 4 vCPUs (AMD EPYC), summing to 9 s.", "Together these used 8.3 vCPU-minutes."]}}